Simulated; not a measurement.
{"formula": "GaAlTe3", "space_group": "Cc", "property": "Seebeck coefficient against doping and temperature", "of": {"carriers": "electrons"}, "method": {"name": "Boltzmann equation at a constant relaxation time, on r²SCAN's bands with spin–orbit coupling and without rVV10", "program": "The DFT code and BoltzTraP2 26.3.1", "known_error": "In our tests on 18 doped crystals with gaps under 1 eV in r²SCAN, it missed 76 measured coefficients by 24 μV/K in the median, and nine in ten by under 100."}, "notes": ["BoltzTraP2 interpolated the bands from 465 k-points that symmetry leaves distinct, and misses further points near the edges by about 2 meV.", "Each mass is that of one parabolic band with as many electrons and the same conductivity or Seebeck coefficient. Those are of the electrons alone, and count the undoped crystal's own among them.", "The values without an axis are for grains of all orientations side by side. In so low a symmetry the axes are the conductivity's principal ones, which are found anew at each doping and temperature.", "While one sign of carrier conducts, the coefficient depends on how the relaxation time changes with energy, and not on its length. The second set of values has scattering in proportion to the density of states, which in doped crystals missed measurements by more, nearly always falling short, and sometimes had the wrong sign.", "Doping only moves the Fermi level in the static crystal's bands, which is crude at 10²¹ per cm³. Phonon drag and polarons are left out, and whether the crystal can be so doped or so heated isn't calculated.", "The remaining notes are on the crystal's structure and ground state.", "Without spin–orbit coupling, a narrow gap in r²SCAN+rVV10 of a compound of Sb, Te, Hg or Tl can be too wide as well as too narrow.", "With spin–orbit coupling a gap in r²SCAN+rVV10 is usually too narrow, so it needn't be nearer the real one than the gap without."], "caution": "Some of these results are doubtful; see the notes after them.", "values": {"net_doping_per_cm3": [1e+18, 1e+19, 1e+20, 1e+21], "seebeck_coefficient_microvolt_per_K": {"300 K": [-383, -194, -65, -29], "600 K": [-482, -288, -126, -58], "900 K": [-504, -355, -181, -84]}, "seebeck_coefficient_with_scattering_by_density_of_states_microvolt_per_K": {"300 K": [-327, -144, -25, 12], "600 K": [-415, -221, -59, 18], "900 K": [-448, -273, -95, 12]}, "seebeck_coefficient_by_axis_microvolt_per_K": {"best conducting": {"300 K": [-389, -199, -70, -27], "600 K": [-489, -295, -132, -54], "900 K": [-523, -361, -185, -79]}, "second": {"300 K": [-376, -188, -60, -31], "600 K": [-473, -279, -120, -62], "900 K": [-470, -347, -176, -89]}, "third": {"300 K": [-378, -190, -60, -32], "600 K": [-474, -280, -119, -65], "900 K": [-500, -348, -176, -94]}}, "conductivity_over_relaxation_time_1e18_per_ohm_m_s": {"300 K": [0.1, 1.0, 8.8, 47], "600 K": [0.094, 0.93, 8.2, 46], "900 K": [0.091, 0.81, 7.3, 43]}, "conductivity_over_relaxation_time_by_axis_1e18_per_ohm_m_s": {"best conducting": {"300 K": [0.15, 1.5, 14, 79], "600 K": [0.14, 1.4, 13, 76], "900 K": [0.14, 1.3, 12, 72]}, "second": {"300 K": [0.087, 0.85, 6.6, 32], "600 K": [0.074, 0.73, 6.0, 32], "900 K": [0.07, 0.61, 5.3, 31]}, "third": {"300 K": [0.074, 0.72, 5.8, 30], "600 K": [0.064, 0.62, 5.2, 29], "900 K": [0.059, 0.53, 4.6, 27]}}, "undoped_seebeck_coefficient_microvolt_per_K": {"600 K": -291, "900 K": -245}, "undoped_seebeck_coefficient_with_scattering_by_density_of_states_microvolt_per_K": {"600 K": -505, "900 K": -391}, "undoped_seebeck_coefficient_by_axis_microvolt_per_K": {"best conducting": {"600 K": -159, "900 K": -198}, "second": {"600 K": -512, "900 K": -320}, "third": {"600 K": -333, "900 K": -263}}, "undoped_conductivity_over_relaxation_time_1e18_per_ohm_m_s": {"600 K": 0.0011, "900 K": 0.033}, "undoped_conductivity_over_relaxation_time_by_axis_1e18_per_ohm_m_s": {"best conducting": {"600 K": 0.0017, "900 K": 0.051}, "second": {"600 K": 0.00087, "900 K": 0.027}, "third": {"600 K": 0.00071, "900 K": 0.021}}, "undoped_carriers_of_each_sign_per_cm3": {"600 K": 7700000000000000.0, "900 K": 2.9e+17}, "fermi_level_above_the_conduction_band_bottom_eV": {"300 K": [-0.05, 0.02, 0.16, 0.47], "600 K": [-0.16, -0.03, 0.14, 0.45], "900 K": [-0.29, -0.11, 0.1, 0.43]}, "conductivity_mass_in_electron_masses": {"300 K": [0.27, 0.27, 0.32, 0.6], "600 K": [0.3, 0.3, 0.34, 0.62], "900 K": [0.34, 0.35, 0.39, 0.65]}, "seebeck_mass_in_electron_masses": {"300 K": [0.42, 0.42, 0.48, 0.96], "600 K": [0.46, 0.46, 0.52, 0.98], "900 K": [0.52, 0.53, 0.58, 0.99]}, "highest_power_factor_over_relaxation_time_1e10_W_per_m_K2_s": {"300 K": 4.3, "600 K": 15, "900 K": 31}, "doping_at_that_power_factor_per_cm3": {"300 K": 3e+19, "600 K": 1e+21, "900 K": 1e+21}, "seebeck_coefficient_at_that_power_factor_microvolt_per_K": {"300 K": -128, "600 K": -58, "900 K": -84}, "with_a_coefficient_of_at_least_100_microvolt_per_K": {"highest_power_factor_over_relaxation_time_1e10_W_per_m_K2_s": {"600 K": 13, "900 K": 29}, "doping_at_that_power_factor_per_cm3": {"600 K": 2e+20, "900 K": 6e+20}, "seebeck_coefficient_at_that_power_factor_microvolt_per_K": {"600 K": -102, "900 K": -100}}, "gap_of_these_bands_eV": 0.86}, "structure": {"cell": {"a": 7.243, "b": 12.686, "c": 7.218, "beta": 108.55}, "sites": [["Ga", "4a", 0, 0.2505, 0], ["Al", "4a", 0.0284, 0.0866, 0.5042], ["Te", "4a", 0.3623, 0.4225, 0.6183], ["Te", "4a", 0.3894, 0.2375, 0.1119], ["Te", "4a", 0.3994, 0.083, 0.6456]], "relaxed_in": "r²SCAN+rVV10", "starting_structure": "a calculated one, made by putting other elements into a structure from the Materials Project or the Crystallography Open Database and relaxing it with the learned potential PET-OMat"}, "ground_state": {"method": "r²SCAN+rVV10", "program": "dft", "energy_above_hull_meV_per_atom": 2, "magnetic_order": "none"}, "notes_on_the_results": {"notes": ["The undoped crystal's own electrons and holes change the coefficient by 10 μV/K or more up to 10¹⁸ per cm³ at 900 K, and the second set's often at heavier doping and lower temperature too. Those values hang on the gap, and on giving electrons and holes the same relaxation time. r²SCAN usually makes a gap too narrow. HSE06 gives these bands a gap of 1.23 eV.", "The bands have a gap of 0.86 eV, against a gap of 1.01 eV without spin–orbit coupling.", "Within 0.3 eV of their bottom, the conduction bands have minima at a point near k = (0.37, 1, −0.33) (2 valleys). Here k is in the reciprocal axes of the conventional cell. Valleys with a barrier of under 15 meV between them count as one.", "The undoped values hang on the gap, and the coefficient above all on the assumption that electrons and holes have the same relaxation time. At 600 K they hold only for a perfect crystal, since a real one's defects can outnumber so few carriers. At 300 K the gap is too wide for the sums to give them.", "The highest power factor is sought among the dopings of 10¹⁷ to 10²¹ per cm³ that give the coefficient the carriers' own sign, and leave the Fermi level within 0.5 eV of the gap. At 600 and 900 K it is still rising at one of those limits. At 600 and 900 K its coefficient is under 100 μV/K in size, so the carriers' own conduction of heat would leave a poor thermoelectric."]}, "run_times": {"this_property": ["r²SCAN single point, 2 runs (10 atoms): 13 s (36 k-points) and 28 s (5×5×5 k-mesh) on 4 vCPUs.", "r²SCAN single point with band energies (10 atoms, 36 k-points, bands at 79 k-points): 13 s on 16 vCPUs (AMD EPYC).", "r²SCAN single point with band energies, 3 runs (10 atoms, 36 k-points): from 18 s (bands at 10 k-points) to 29 s (bands at 45 k-points) on 4 vCPUs (AMD EPYC), summing to 69 s.", "r²SCAN+SOC single point with band energies, 4 runs (10 atoms, 36 k-points): from 34 s (bands at 39 k-points) to 3.3 min (bands at 248 k-points) on 16 vCPUs (Intel Xeon), summing to 7.5 min.", "BoltzTraP2, band interpolation and Boltzmann transport (10 atoms, 14 bands, 465 irreducible k-points): 21 s on 4 vCPUs (AMD EPYC).", "BoltzTraP2, band interpolation and search for valleys (10 atoms, 14 bands, 465 irreducible k-points): 14 s on 4 vCPUs (AMD EPYC).", "Together these used 2.2 vCPU-hours."]}}